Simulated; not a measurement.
{"formula": "InGa3Sb4", "space_group": "P-43m", "property": "effective masses", "method": {"name": "r²SCAN+rVV10 without spin–orbit coupling or phonons, as the bare bands' conductivity masses, averaged over each edge's carriers at 300 K", "program": "The DFT code and BoltzTraP2 26.3.1"}, "notes": ["The distance to the next band is the least at one k-point, among the states within 0.1 eV of the edge.", "A density-of-states mass gives the effective density of states at 300 K, and can lie under the conductivity mass where a band isn't parabolic.", "Spin–orbit coupling on its heavy atoms can change the masses markedly.", "Spin–orbit coupling splits a degenerate valence top, and in our tests on nine cubic crystals made the holes' density-of-states mass 1.8 times lighter.", "The remaining notes are on the crystal's structure and ground state.", "With spin–orbit coupling a gap in r²SCAN+rVV10 is usually too narrow, so it needn't be nearer the real one than the gap without."], "caution": "Some of these results are doubtful; see the notes after them.", "values": {"electron_mass_mₑ": 0.025, "electron_density_of_states_mass_mₑ": 0.02, "effective_density_of_conduction_states_at_300_K_per_cm3": 7.1e+16, "conduction_bottom_at": "Γ", "distance_to_the_next_conduction_band_eV": 0.94, "hole_mass_mₑ": 0.3, "hole_density_of_states_mass_mₑ": 1.0, "effective_density_of_valence_states_at_300_K_per_cm3": 2.5e+19, "valence_top_at": "Γ", "distance_to_the_next_valence_band_eV": 0.0}, "structure": {"cell": {"a": 6.211}, "sites": [["In", "1a", 0, 0, 0], ["Ga", "3c", 0, 0.5, 0.5], ["Sb", "4e", 0.2583, 0.2583, 0.2583]], "relaxed_in": "r²SCAN+rVV10", "starting_structure": "an ordered model of a disordered alloy, made by putting other elements into a structure from the Materials Project or the Crystallography Open Database and relaxing it with the learned potential PET-OMat"}, "ground_state": {"method": "r²SCAN+rVV10", "program": "dft", "energy_above_hull_meV_per_atom": 14, "magnetic_order": "none"}, "notes_on_the_results": {"notes": ["Three bands meet at the valence top.", "The remaining notes are on the crystal's structure and ground state.", "In r²SCAN+rVV10, a gap as narrow as this crystal's is often half the real one, or less."], "on_the_method": {"known_error": "Spin–orbit coupling takes much of this crystal's gap, so these masses can be far off, which our tests don't cover."}}, "run_times": {"this_property": ["r²SCAN+rVV10 single point with band energies (8 atoms, 5×5×5 k-mesh, bands at 19 k-points): 10 s on 4 vCPUs (AMD EPYC).", "r²SCAN+rVV10 single point with band energies, 5 runs (8 atoms, 5×5×5 k-mesh): from 8 s (bands at 107 k-points) to 16 s (bands at 320 k-points) on 16 vCPUs (AMD EPYC), summing to 55 s.", "BoltzTraP2, band interpolation and Boltzmann transport (8 atoms, 6 bands, 425 irreducible k-points): 8 s on 4 vCPUs (Intel Xeon).", "Together these used 16 vCPU-minutes."]}}